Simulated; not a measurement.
{"formula": "Tl3Hg2USe6", "space_group": "C2/m", "property": "magnetic ground state among collinear orders", "method": {"name": "r²SCAN+rVV10", "program": "dft", "known_error": "On compounds of Ce, Yb and the actinides in our tests, it told rightly whether a magnet has a net moment or is an antiferromagnet in 29 of 41, and gave moments to 30 of 43 that have no magnetic order. Its competing phases and elements may have used any of our builds. Put on one zero, their energies agreed within 0.13 meV per atom in nine of ten, but about one magnetic run in fifty ended in another state."}, "notes": ["The moments are spins alone, and a site's is that within a sphere whose radius is about 0.4 of its atom's shortest bond.", "A label such as Se1 counts that element's sites, in the structure's order.", "The values with spin–orbit coupling rest on a further run, with no atom moved and the spins started along c. All the others leave it out. A small change in an actinide's spin doesn't show that the coupling matters little.", "A partly filled 5f shell has several states in r²SCAN, and a calculation can end in one that is up to 0.1 eV per atom above the lowest, with another gap and another ranking of the magnetic orders.", "The moments on uranium are the spins alone, without the orbital moment, which opposes the spin and is usually as large or larger. The real moments on uranium, and their order, may be quite different, or they may vanish.", "r²SCAN puts the filled 5f levels of uranium too high and the empty ones too low, so the real gap may be much wider than r²SCAN's."], "caution": "Some of these results are doubtful; see the notes after them.", "values": {"magnetic_order": "antiferromagnetic", "kind_of_order_is_decided_in_this_method": true, "net_moment_μB_per_formula_unit": 0.0, "site_moments_μB": {"U": [1.4, -1.4], "Se1": [0.06, -0.06], "Se2": [0.04, -0.04]}, "with_spin_orbit": {"sizes_of_spin_moments_μB": {"U": 1.28}}, "without_it_on_the_same_k_points": {"sizes_of_spin_moments_μB": {"U": 1.41}}, "list_of_orders": [{"order": "the ground state's order (spins opposed in none of the U–U pairs at 6.84 Å, none at 7.39 Å and all at 7.86 Å)", "energy_meV_per_magnetic_atom": -13.2}, {"order": "spins opposed in all of the U–U pairs at 6.84 Å, half at 7.39 Å and none at 7.86 Å", "energy_meV_per_magnetic_atom": -10.4}, {"order": "spins opposed in none of the U–U pairs at 6.84 Å, all at 7.39 Å and all at 7.86 Å", "energy_meV_per_magnetic_atom": -8.8}, {"order": "spins opposed in none of the U–U pairs at 6.84 Å, all at 7.39 Å and none at 7.86 Å", "energy_meV_per_magnetic_atom": -4.0}, {"order": "parallel spins", "energy_meV_per_magnetic_atom": 0}]}, "structure": {"cell": {"a": 6.835, "b": 13.11, "c": 7.86, "beta": 102.99}, "sites": [["Tl", "2a", 0, 0, 0], ["Tl", "4g", 0, 0.3215, 0], ["Hg", "4h", 0, 0.155, 0.5], ["U", "2d", 0, 0.5, 0.5], ["Se", "4i", 0.3071, 0, 0.761], ["Se", "8j", 0.2497, 0.3485, 0.6934]], "relaxed_in": "r²SCAN+rVV10", "starting_structure": "a calculated one from the Alexandria database"}, "ground_state": {"method": "r²SCAN+rVV10", "program": "dft", "energy_above_hull_meV_per_atom": 18}, "notes_on_the_results": {"notes": ["By their coarse meshes of k-points, the list's energies can be several meV off.", "Spins are parallel out to 7.39 Å, and opposed in all of the U–U pairs at 7.86 Å and in all at 9.18 Å. The spins form alternating (001) layers, 7.7 Å apart. With its spins parallel, the net moment is 1.00 μB per formula unit, which counts the spin outside the spheres too.", "This is the lowest state found from seven collinear starts. The list's distances and energies, per U, are from rougher runs with fewer k-points, on the structure relaxed from parallel spins. With the two compared states relaxed and with the full k-points, this state lies 13.4 meV per U below parallel spins. The list leaves out further states, from −3.2 up."]}}